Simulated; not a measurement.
{"formula": "CoNiIrGa", "space_group": "F-43m", "property": "orbital make-up of the electronic states", "method": {"name": "r²SCAN, with Löwdin's projections of the states", "program": "our DFT code", "known_error": "In our tests on 61 crystals, our DFT code and VASP agreed within 0.05 eV on a centre and 1 point on a share nine times in ten, but another choice of orbitals often changes a share by 10 to 60% of itself, and typically moves a centre by 0.1 eV, or by 0.3 for an early metal's d and 0.7 for a metal's p."}, "notes": ["Our DFT code projects the states on free atoms' orbitals, made orthogonal by Löwdin's method, and our own script averages over energy, so counts and shares are approximate.", "A shell's centre is the mean energy of the middle 80% of its filled states, over all its element's atoms, and its marks are the means around their 10% and 90% points. Its count includes its share of the bonds, so a formally empty shell has one too.", "Energies are from the Fermi level, and states are counted down to −12 eV, or −17 for Ga 4s and Ga 4p. A shell may have gaps between its marks, so its centre is a mean and needn't be a level. Weight in a distant band can pull a mark far out, and the centre too.", "Densities of states are of both spins, and are converged to about 5%, except beside narrow peaks and in dips. Those at the Fermi level are averaged over about 0.1 eV, so beside a steep edge they take in its tail.", "The rest of the states lies in shells that aren't named, such as most elements' outer s, or in no orbital, as between the atoms. Most metals' empty p shells aren't projected on, so their neighbours' counts and shares take in part of that weight.", "These states are calculated without spin–orbit coupling, which would split Ir 5d.", "The remaining notes are on the crystal's structure and ground state.", "r²SCAN puts the magnetic metals Cr, Fe and Co too low in energy beside many of their compounds, so one that has been made can seem unstable, most of all where that element is among its competing phases.", "r²SCAN can give a metal moments that are too large, or that the real one lacks, and can choose the wrong order."], "values": {"filled_shells": {"Co 3d": {"electrons_per_atom": 7.8, "centre_eV": -2.39, "lower_mark_eV": -4.5, "upper_mark_eV": -0.8}, "Ni 3d": {"electrons_per_atom": 8.7, "centre_eV": -2.48, "lower_mark_eV": -4.5, "upper_mark_eV": -1.0}, "Ir 5d": {"electrons_per_atom": 8.2, "centre_eV": -3.26, "lower_mark_eV": -5.6, "upper_mark_eV": -1.0}, "Ga 4s": {"electrons_per_atom": 1.2, "centre_eV": -7.95, "lower_mark_eV": -10.0, "upper_mark_eV": -3.0}, "Ga 4p": {"electrons_per_atom": 2.6, "centre_eV": -4.49, "lower_mark_eV": -7.3, "upper_mark_eV": -1.3}}, "states_at_the_fermi_level_per_eV_per_atom": 0.49, "mean_states_per_eV_per_atom_in_ranges_from_the_fermi_level": {"−1.5 to 0 eV": 1.2, "−0.3 to 0 eV": 0.36, "0 to 0.3 eV": 0.63, "0 to 1.5 eV": 0.59}, "shares_at_the_fermi_level_percent": {"Ni 3d": 37, "Ir 5d": 24, "Co 3d": 22, "Ga 4p": 8, "Ga 4s": 1, "the rest": 7}, "states_at_the_fermi_level_per_eV_per_atom_of_its_element": {"Co 3d": 0.44, "Ni 3d": 0.73, "Ir 5d": 0.47, "Ga 4s": 0.028, "Ga 4p": 0.16}}, "structure": {"cell": {"a": 5.845}, "sites": [["Co", "4a", 0, 0, 0], ["Ni", "4c", 0.25, 0.25, 0.25], ["Ir", "4b", 0.5, 0.5, 0.5], ["Ga", "4d", 0.75, 0.75, 0.75]], "relaxed_in": "r²SCAN", "starting_structure": "a calculated one from the Open Quantum Materials Database"}, "ground_state": {"method": "r²SCAN", "program": "our DFT code", "energy_above_hull_meV_per_atom": 70, "magnetic_order": "ferromagnetic"}, "notes_on_the_results": {"notes": ["Within 1.5 eV of the Fermi level the density of states, per eV and atom and averaged over about 0.1 eV, is highest (2.33) at −1.35 eV. It stays above half of that from −1.58 to −0.83 eV, which reaches beyond those 1.5 eV. Within 1.5 eV of the Fermi level it is lowest (0.26) at the upper end of that range."]}, "run_times": {"this_property": ["Our DFT code, r²SCAN single point with density of states (4 atoms, 11×11×11 k-mesh, 19×19×19 k-mesh for the density of states, spin-polarised): 1.7 min on 4 vCPUs (Intel Xeon)."]}}